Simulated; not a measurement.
{"formula": "MgIrSb", "space_group": "F-43m", "property": "Bader charges", "method": {"name": "r²SCAN, with Bader's analysis of the density", "program": "our DFT code", "known_error": "In our tests on over 100 crystals, our DFT code's and VASP's mean charges of an element differed by 0.01 e in the median, and by about 0.3 e at most, in perchlorates, where our DFT code's match a calculation with all the electrons."}, "notes": ["A Bader charge is not an oxidation state: in a salt it's usually smaller, and in an alloy it also counts how the atoms share the space.", "Our own script averages the atoms' charges, and gives any maximum of the density on a bond between two like atoms of a non-metal or metalloid to those atoms.", "Electrons between the atoms, as in an electride, count as an atom's unless the density has a maximum there.", "The values leave out spin–orbit coupling."], "caution": "The crystal's structure or ground state is in some doubt; see the notes after the results.", "structure": {"cell": {"a": 6.217}, "sites": [["Mg", "4a", 0, 0, 0], ["Ir", "4c", 0.25, 0.25, 0.25], ["Sb", "4b", 0.5, 0.5, 0.5]], "relaxed_in": "r²SCAN", "starting_structure": "a calculated one, made by putting other elements into a structure from the Materials Project or the Crystallography Open Database and relaxing it with the learned potential PET-OMat"}, "values": {"mean_charges_e": {"Mg": 1.61, "Ir": -1.79, "Sb": 0.19}, "mean_basin_volumes_Å3": {"Mg": 5.8, "Ir": 29.2, "Sb": 25.1}}, "ground_state": {"method": "r²SCAN", "program": "our DFT code", "energy_above_hull_meV_per_atom": 12, "magnetic_order": "none"}, "notes_on_the_results": {"notes": ["The remaining notes are on the crystal's structure and ground state.", "The crystal lies 12 meV per atom above another structure of this formula, one from our own calculations in space group Fm-3m."]}, "run_times": {"this_property": ["Our DFT code, r²SCAN single point with Bader charges (3 atoms, 15×15×15 k-mesh): 8 s on 4 vCPUs (AMD EPYC)."]}}